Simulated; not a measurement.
{"formula": "GdCuSnTe3", "space_group": "Cmcm", "property": "electric field gradients and quadrupole couplings", "method": {"name": "r²SCAN+rVV10", "program": "dft", "known_error": "In our tests on 74 crystals, none a known magnet or with a U, 83 quadrupole couplings lay typically 10% from the measured ones, but small ones can be far off, and in four salts with nearly degenerate d orbitals Fe's Mössbauer splittings were mostly 1.6 to 3 times too large."}, "notes": ["The gradients are for atoms at rest. Vzz is the tensor's principal value of largest size. A coupling is the size of eQVzz/h, for the isotope's tabulated quadrupole moment Q (Stone, IAEA, INDC(NDS)-0833, 2021). A site's number counts its element's sites in the structure's order.", "Spin–orbit coupling is left out, which can move the gradients at and beside Gd, Sn and Te. In our tests it moved some heavy elements' by next to nothing, and Bi's in Bi₂Se₃ by over half.", "The gradient at Gd is less sure than the known error says: in our tests on three metals, Gd's was 0.4 to 1.6 times the measured one.", "The gradients are those of the magnetic state, whose order, uneven filling of the orbitals or slight distortion can give a site a gradient or an asymmetry that the structure's symmetry forbids. Where it makes a site's atoms differ, the largest is given. An NQR line leaves out the hyperfine field of that order, which would split it.", "The remaining notes are on the crystal's structure and ground state.", "Without spin–orbit coupling, a narrow gap in r²SCAN+rVV10 of a compound of Sb, Te, Hg or Tl can be too wide as well as too narrow.", "With spin–orbit coupling a gap in r²SCAN+rVV10 is usually too narrow, so it needn't be nearer the real one than the gap without.", "r²SCAN+rVV10 can choose the wrong magnetic order, or give one to a crystal that really has none."], "caution": "The crystal's structure or ground state is in some doubt; see the notes after the results.", "values": {"sites": {"Gd": {"Vzz_1e21_V_per_m2": -5.16, "asymmetry": 0.08, "isotope": "155Gd", "quadrupole_coupling_size_MHz": 158, "highest_NQR_line_MHz": 79.3}, "Cu": {"Vzz_1e21_V_per_m2": 0.53, "asymmetry": 0.29, "Vzz_axis": "along a", "isotope": "63Cu", "quadrupole_coupling_size_MHz": 2.81, "highest_NQR_line_MHz": 1.42}, "Sn": {"Vzz_1e21_V_per_m2": -4.8, "asymmetry": 0.55}, "Te1": {"Vzz_1e21_V_per_m2": -19.9, "asymmetry": 0.03}, "Te2": {"Vzz_1e21_V_per_m2": 4.67, "asymmetry": 0.13}}}, "structure": {"cell": {"a": 4.241, "b": 14.361, "c": 11.219}, "sites": [["Gd", "4a", 0, 0, 0], ["Cu", "4c", 0, 0.4724, 0.25], ["Sn", "4c", 0, 0.7658, 0.25], ["Te", "4c", 0, 0.0855, 0.25], ["Te", "8f", 0, 0.3541, 0.0706]], "relaxed_in": "r²SCAN+rVV10", "starting_structure": "a calculated one from the Open Quantum Materials Database"}, "ground_state": {"method": "r²SCAN+rVV10", "program": "dft", "energy_above_hull_meV_per_atom": 47, "magnetic_order": "antiferromagnetic", "kind_of_order_is_decided_in_this_method": false}, "notes_on_the_results": {"notes": ["By Löwdin's projections, Cu's d orbitals hold 9.81 electrons, and dxy + dx²−y² − (dxz + dyz)/2 − dz² is −0.01, with z along the axis of Vzz. These counts move charge from anions to cations, so they compare only between sites with like neighbours, and to about 0.03 electron. A positive imbalance makes Vzz more positive, but uneven p orbitals, which aren't counted, often outweigh it.", "The remaining notes are on the crystal's structure and ground state.", "The magnetic order is undecided, since the lowest states are too close to rank with confidence.", "The gap depends on the order: in r²SCAN+rVV10 and on the same k-points, another state, with a net moment of 7.0 μB per formula unit, has a gap that is 0.17 eV narrower."]}, "run_times": {"this_property": ["r²SCAN+rVV10 single point with electric field gradients (12 atoms, 108 k-points, spin-polarised): 62 s on 16 vCPUs (Intel Xeon).", "r²SCAN+rVV10 single point (12 atoms, 108 k-points, spin-polarised): 72 s on 16 vCPUs (Intel Xeon).", "Together these used 36 vCPU-minutes."]}}